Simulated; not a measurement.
{"formula": "GaAlSe3", "space_group": "Cc", "property": "phonon spectrum", "method": {"name": "harmonic phonons by finite displacements in r²SCAN+rVV10", "program": "The DFT code for the forces and phonopy 4.13 for the dynamical matrices, with our own scripts for the force constants, their interpolation and the sums", "known_error": "In our tests of r²SCAN on insulators without moments, the highest optical frequency at Γ, without any longitudinal shift, was typically 1.3% from the measured one (91 crystals) and the entropy at 298 K 1.2% (62), with nine in ten within about 6 and 4%, but one soft polar mode was 30% too low. Those tests had phonopy's usual interpolation, and not this one, which hasn't been tested against measurement. It's least sure for the softest sound waves, which it can make too stiff or too soft, and so for the displacements, above all in layers, chains or molecules."}, "notes": ["The force constants are from frozen waves at 6 distinct wavevectors, on a superlattice that is at least 13 Å across.", "The LO–TO splitting is from Born charges and ε∞ found by perturbation theory with r²SCAN.", "The optical frequencies at Γ are without the shift of the longitudinal modes.", "The sums over the modes are given whether or not the crystal survives to each temperature, and leave out anharmonicity and thermal expansion.", "An instability between the calculated wavevectors could be missed, as could a weak one to a uniform strain.", "The Debye temperature is that of a Debye spectrum with the same mean frequency, and can lie far from the usual one, which rests on the sound waves.", "Wavevectors q are in the reciprocal axes of the conventional cell. After ≡ comes the shortest equivalent one.", "The remaining notes are on the crystal's structure and ground state.", "The gap in r²SCAN+rVV10 is typically 20 to 30% too narrow, by our tests."], "values": {"has_imaginary_modes": false, "highest_frequency_cm-1": 430, "optical_frequencies_at_gamma_cm-1": [59, 60, 72, 82, 96, 98, 107, 114, 128, 133, 134, 158, 194, 201, 201, 217, 222, 229, 234, 273, 278, 307, 327, 328, 344, 404, 407], "highest_longitudinal_frequency_at_gamma_cm-1": 430, "frequencies_at_zone_boundary_cm-1": {"q = (1, 0, 0) ≡ (0, 1, 0)": [42, 54, 56, 64, 71, 79, 80, 85, 97, 101, 109, 110, 126, 129, 164, 187, 195, 208, 217, 223, 231, 243, 277, 283, 308, 328, 340, 361, 404, 424], "q = (0, 0, 1/2)": [45, 45, 52, 52, 74, 74, 94, 94, 108, 108, 118, 118, 131, 131, 161, 161, 204, 204, 222, 222, 235, 235, 276, 276, 326, 326, 342, 342, 409, 409], "q = (1/2, 1/2, 0)": [46, 53, 62, 70, 80, 82, 88, 90, 94, 106, 109, 118, 125, 128, 161, 175, 193, 198, 224, 228, 234, 236, 276, 283, 306, 325, 334, 352, 408, 428], "q = (1/2, 1/2, 1/2)": [56, 59, 62, 68, 72, 76, 85, 86, 91, 101, 104, 110, 121, 134, 170, 178, 197, 201, 217, 224, 227, 239, 277, 285, 320, 325, 347, 361, 410, 415], "q = (1, 0, 1/2) ≡ (0, 1, 1/2)": [62, 62, 73, 73, 80, 80, 86, 86, 104, 104, 106, 106, 126, 126, 174, 174, 187, 187, 225, 225, 236, 236, 276, 276, 319, 319, 352, 352, 412, 412]}, "dispersion_cm-1": {"(ζ, 0, 0)": {"ζ = 0": [0, 0, 0, 59, 61, 72, 83, 98, 98, 107, 114, 128, 133, 134, 158, 194, 201, 201, 222, 229, 230, 235, 273, 284, 307, 327, 331, 344, 404, 429], "ζ = 1/2*": [46, 50, 65, 68, 76, 80, 87, 91, 99, 102, 111, 114, 127, 131, 163, 174, 192, 198, 225, 227, 235, 235, 277, 281, 306, 324, 337, 350, 408, 427], "ζ = 1": [42, 54, 56, 64, 71, 79, 80, 85, 97, 101, 109, 110, 126, 129, 164, 187, 195, 208, 217, 223, 231, 243, 277, 283, 308, 328, 340, 361, 404, 424]}, "(0, ζ, 0)": {"ζ = 0": [0, 0, 0, 59, 60, 73, 82, 96, 98, 108, 114, 130, 133, 134, 158, 195, 201, 201, 217, 223, 231, 234, 278, 283, 307, 328, 333, 369, 406, 407], "ζ = 1/2*": [26, 40, 49, 62, 69, 71, 80, 88, 97, 106, 108, 122, 129, 131, 162, 192, 195, 206, 217, 224, 230, 239, 278, 283, 308, 328, 335, 365, 403, 417], "ζ = 1": [42, 54, 56, 64, 71, 79, 80, 85, 97, 101, 109, 110, 126, 129, 164, 187, 195, 208, 217, 223, 231, 243, 277, 283, 308, 328, 340, 361, 404, 424]}, "(0, 0, ζ)": {"ζ = 0": [0, 0, 0, 59, 62, 72, 86, 96, 98, 107, 114, 128, 133, 134, 158, 194, 201, 201, 221, 222, 229, 243, 273, 280, 322, 327, 338, 344, 404, 413], "ζ = 1/4*": [26, 29, 57, 58, 63, 72, 83, 99, 99, 108, 117, 122, 128, 135, 157, 183, 200, 203, 222, 223, 232, 240, 274, 278, 324, 327, 339, 344, 406, 412], "ζ = 1/2": [45, 45, 52, 52, 74, 74, 94, 94, 108, 108, 118, 118, 131, 131, 161, 161, 204, 204, 222, 222, 235, 235, 276, 276, 326, 326, 342, 342, 409, 409]}}, "density_of_states": {"bin_width_cm-1": 25, "percent_of_modes": [0, 3, 14, 13, 12, 5, 4, 8, 7, 8, 0, 6, 4, 6, 3, 0, 6, 1]}, "mean_frequency_cm-1": 187, "mean_frequency_by_element_cm-1": {"Ga": 175, "Al": 312, "Se": 149}, "debye_temperature_of_the_mean_frequency_K": 358, "widest_gap_cm-1": 34, "branch_groups": [{"branches": 14, "range_cm-1": [0, 138], "kinetic_energy_percent": {"Se": 74, "Ga": 19}}, {"branches": 4, "range_cm-1": [154, 208], "kinetic_energy_percent": {"Se": 92}}, {"branches": 4, "range_cm-1": [217, 243], "kinetic_energy_percent": {"Se": 52, "Ga": 47}}, {"branches": 2, "range_cm-1": [273, 286], "kinetic_energy_percent": {"Ga": 55, "Se": 43}}, {"branches": 4, "range_cm-1": [306, 369], "kinetic_energy_percent": {"Al": 79, "Se": 18}}, {"branches": 2, "range_cm-1": [403, 430], "kinetic_energy_percent": {"Al": 82, "Se": 17}}], "zero_point_energy_meV_per_atom": 34.7, "vibrational_free_energy_meV_per_atom": {"50 K": 34, "100 K": 30, "200 K": 10, "298 K": -20, "600 K": -153, "1000 K": -389}, "vibrational_entropy_J_per_K_mol_atoms": {"50 K": 4.4, "100 K": 12.1, "200 K": 24.7, "298 K": 33.5, "600 K": 50.1, "1000 K": 62.7}, "isochoric_heat_capacity_J_per_K_mol_atoms": {"50 K": 7.8, "100 K": 14.8, "200 K": 20.9, "298 K": 22.9, "600 K": 24.4, "1000 K": 24.7}, "isochoric_specific_heat_at_298_K_J_per_g_K": 0.343, "mean_on_site_force_constant_N_per_m": {"Ga": 157, "Al": 173, "Se": 136}, "rms_displacement_along_one_axis_at_298_K_Å": {"Ga": 0.104, "Al": 0.102, "Se": 0.105}, "rms_displacement_along_one_axis_at_0_K_Å": {"Ga": 0.045, "Al": 0.053, "Se": 0.044}, "rms_displacement_by_axis_at_298_K_Å": {"Ga": {"a": 0.105, "b": 0.106, "c": 0.102}, "Al": {"a": 0.103, "b": 0.103, "c": 0.098}, "Se": {"a": 0.103, "b": 0.104, "c": 0.108}}}, "structure": {"cell": {"a": 6.671, "b": 11.716, "c": 6.65, "beta": 108.49}, "sites": [["Ga", "4a", 0, 0.2474, 0], ["Al", "4a", 0.0306, 0.4149, 0.5039], ["Se", "4a", 0.3705, 0.0779, 0.6206], ["Se", "4a", 0.3886, 0.2572, 0.1124], ["Se", "4a", 0.3965, 0.4163, 0.6419]], "relaxed_in": "r²SCAN+rVV10", "starting_structure": "a calculated one, made by putting other elements into a structure from the Materials Project or the Crystallography Open Database and relaxing it with the learned potential PET-OMat"}, "ground_state": {"method": "r²SCAN+rVV10", "program": "dft", "energy_above_hull_meV_per_atom": 5, "magnetic_order": "none"}, "notes_on_the_results": {"notes": ["For the interpolation, each force constant, apart from the dipoles' part, which is summed by Ewald's method, is shared among its pair's periodic images, with weights that fall as the seventh power of their distance, and the shares are then adjusted to meet Born and Huang's conditions of rotational invariance and zero stress. That leaves the modes at the superlattice's own wavevectors as they were calculated.", "The zone's boundary is listed only where a wave doubles the cell. The softest mode there has 62% of its kinetic energy on Se and 33% on Ga.", "The dispersion's lines are in the reciprocal axes of the conventional cell, and run from Γ up to the wave that doubles the primitive cell. A point with * is interpolated, which is least sure for the lowest branches, and can make a real mode imaginary, or an imaginary one real. At ζ = 0 the longitudinal modes have their shift for that direction."]}, "run_times": {"this_property": ["r²SCAN+rVV10 single point (10 atoms, 128 k-points): 27 s on 4 vCPUs (AMD EPYC).", "r²SCAN+rVV10 single point, 137 runs: from 10 s (10 atoms, 128 k-points) to 54 s (20 atoms, 64 k-points) on 16 vCPUs, summing to 55 min.", "r²SCAN DFPT permittivity and Born charges with their ground state (10 atoms, 4×4×4 k-mesh, further k-points of its own for the field's response): 48 s on 16 vCPUs (AMD EPYC).", "phonopy, phonon spectrum and thermal properties from given force constants (10 atoms): 4 s on 4 vCPUs (AMD EPYC).", "phonopy, phonon spectrum and thermal properties from given force constants (10 atoms): 26 s on 1 vCPU (Intel Xeon).", "phonopy, phonon density of states from given force constants (10 atoms): 10 s on 1 vCPU (Intel Xeon).", "phonopy, phonon dispersion from given force constants (10 atoms): 1 s on 1 vCPU (Intel Xeon).", "Together these used 15 vCPU-hours."]}}